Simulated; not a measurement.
{"material": "amorphous Si₉₄Al₆ oxynitride with 38% N", "family": "silicate glasses and oxynitrides", "design": {"base": "Si", "second": "Al", "second_percent": 6, "third": null, "third_percent": 0, "fourth": null, "fourth_percent": 0, "nitrogen": 38}, "nominal_atomic_percent": {"Al": 2.26, "N": 23.69, "O": 38.65, "Si": 35.4}, "method": "One cell of this glass, which learned potentials quenched from the melt and DFT then relaxed. One cell's values scatter about the glass's. Springs kept the hot anions from pairing. So fast a quench leaves more disorder than a real glass has, and the composition may really crystallise or unmix. VASP then calculated the cells in r²SCAN+rVV10 at one k-point, without spin. A cell counts as relaxed if no force is over 0.15 eV/Å. A learned potential proposes how the ions follow a strain or a field, and directions in which it slides are pinned. That can leave one cell's modulus a fifth too high. The moduli are Voigt's averages, an upper bound. Neighbours are counted within 1.32 times the cation's usual distance to its three nearest anions, and their means are over the cations. The mean bond length averages each kind of bond's median. The formation energy is from the elements' crystals and molecules, whose runs had their own cutoff and k-meshes, with no correction. The electrons' responses are plain r²SCAN's. The spectrum is of independent electrons on a finer mesh, with the empty bands raised by HSE06's shift. Tauc's line is fitted where α is 30,000 to 200,000 per cm, and no gap is given where it ends well below the cells' lowest transitions. The index is at 633 nm, from ε∞ in a finite field, with that spectrum's dispersion.", "check_against_measurements": {"summary": "Against measurements on dense films and bulk glasses of oxides and oxynitrides, this method's mean error, and its root-mean-square error in a change, were: density 1% low and 5% (45 cases); Young's modulus 18% low and 21% (29 cases); index 1% high and 3% (34 cases); dielectric constant κ 3% low and 37% (76 cases); Tauc gap 13% low and 23% (31 cases, and 1 with no value). Over amorphous materials of all sorts, they were 1% high and 2% for 50 bond lengths, and 1% high and 13% for 53 coordination numbers. No formation energy or thermal conductivity was compared.", "properties": {"density": {"bar": "met", "least_change_taken_as_resolved": "12%"}, "Young's modulus": {"bar": "missed, with an error in a change of 21% (23% among films), against a bar of 11% and 64% for predicting no change", "least_change_taken_as_resolved": "26%"}, "refractive index": {"bar": "missed, with an error in a change of 4.1% among films, against a bar of 3.5% and 19% for predicting no change", "least_change_taken_as_resolved": "7%"}, "dielectric constant κ": {"bar": "missed, with an error in a change of 37% (45% among films), against a bar of 15% and 90% for predicting no change", "least_change_taken_as_resolved": "57%"}, "Tauc gap": {"bar": "missed, with an error in a change of 23%, against a bar of 9% and 39% for predicting no change", "least_change_taken_as_resolved": "26%"}, "mean bond length": {"bar": "missed, with an error in a change of 2.7% among films, against a bar of 2% and 22% for predicting no change", "least_change_taken_as_resolved": "4%"}, "mean coordination number": {"bar": "missed, with an error in a change of 13% (15% among films), against a bar of 10% and 69% for predicting no change", "least_change_taken_as_resolved": "17%"}}}, "atoms_in_the_cell": {"Al": 2, "N": 24, "O": 39, "Si": 36}, "density_g_per_cm3": 2.431, "youngs_modulus_gpa": 114.904, "mean_coordination": 3.974, "mean_bond_length_angstrom": 1.685, "formation_energy_ev_per_atom": -2.102, "static_dielectric_constant": 5.201, "refractive_index": 1.648, "tauc_gap_ev": 5.244, "bulk_modulus_gpa": 74.051, "shear_modulus_gpa": 46.281, "electronic_dielectric_constant": 2.666, "hse06_gap_between_levels_at_gamma_ev": 3.839, "failures": [], "structure_from_the_learned_potential": {"cubic_cell_side_angstrom": 11.149, "positions_angstrom": {"Al": [[0.062, 0.915, 1.815], [3.322, 10.689, 8.827]], "N": [[3.719, 9.333, 7.631], [3.567, 3.228, 2.479], [5.953, 2.813, 9.673], [7.832, 3.038, 4.016], [10.583, 10.642, 2.888], [5.871, 4.988, 2.927], [1.785, 1.48, 2.263], [3.224, 8.111, 2.553], [2.307, 7.257, 8.782], [6.482, 5.788, 9.684], [10.331, 2.013, 3.233], [10.691, 1.039, 8.1], [0.97, 9.271, 7.124], [5.682, 7.209, 1.096], [9.999, 4.972, 3.348], [0.09, 0.336, 11.079], [4.765, 0.671, 9.012], [7.351, 7.351, 7.223], [2.151, 0.39, 7.605], [3.622, 2.112, 11.082], [4.637, 6.557, 7.455], [5.364, 8.039, 9.402], [2.755, 7.582, 5.53], [11.132, 0.527, 5.668]], "O": [[3.496, 2.823, 8.299], [10.131, 2.616, 10.495], [10.038, 3.067, 5.682], [5.567, 9.723, 1.93], [1.294, 2.795, 6.71], [5.27, 3.56, 4.871], [8.11, 4.09, 10.803], [7.155, 0.687, 2.532], [7.125, 5.394, 5.231], [10.04, 7.833, 2.601], [10.246, 4.716, 9.064], [5.509, 4.211, 0.574], [6.078, 0.591, 0.261], [4.429, 0.744, 2.198], [1.847, 6.885, 0.21], [2.836, 9.915, 4.936], [10.798, 7.088, 8.157], [8.631, 0.477, 4.705], [9.112, 5.385, 6.847], [2.974, 4.85, 6.064], [2.47, 10.233, 10.316], [5.932, 2.322, 6.959], [1.451, 3.748, 4.322], [8.009, 6.476, 2.465], [5.762, 7.653, 3.498], [1.004, 6.273, 2.452], [0.486, 5.182, 6.657], [10.338, 5.123, 0.545], [3.501, 5.637, 1.796], [0.94, 8.609, 3.781], [6.016, 1.038, 4.739], [1.362, 2.204, 9.572], [0.931, 3.839, 1.781], [8.972, 7.13, 4.918], [4.058, 6.044, 10.43], [3.617, 1.838, 5.849], [0.257, 9.048, 9.724], [2.2, 4.536, 9.958], [0.775, 9.188, 1.158]], "Si": [[5.219, 2.143, 8.343], [10.419, 5.595, 7.709], [1.476, 4.25, 5.839], [1.872, 3.096, 2.868], [0.944, 10.0, 10.878], [10.759, 1.928, 6.576], [5.458, 6.841, 10.612], [2.501, 8.547, 4.058], [9.58, 3.342, 3.993], [9.296, 6.64, 3.424], [5.85, 0.129, 1.788], [4.6, 4.459, 1.928], [10.202, 0.522, 4.159], [7.453, 1.324, 3.992], [2.6, 9.184, 6.403], [6.54, 4.247, 10.425], [6.243, 6.878, 8.284], [5.174, 2.131, 5.538], [2.636, 1.871, 7.127], [6.436, 6.517, 2.502], [11.097, 9.081, 2.585], [2.378, 6.772, 1.746], [3.522, 6.334, 6.292], [11.069, 1.472, 9.822], [3.968, 7.887, 8.421], [8.075, 6.417, 6.114], [3.326, 1.753, 1.625], [0.793, 8.171, 8.474], [11.097, 5.085, 1.995], [4.931, 8.297, 2.236], [5.135, 1.47, 10.481], [2.682, 2.991, 9.907], [9.7, 4.183, 10.511], [0.583, 10.962, 7.156], [2.519, 6.143, 10.096], [6.604, 4.245, 4.256]]}}, "structure_relaxed_by_dft": {"cubic_cell_side_angstrom": 11.142, "positions_angstrom": {"Al": [[0.067, 0.916, 1.808], [3.329, 10.676, 8.808]], "N": [[3.717, 9.322, 7.611], [3.56, 3.223, 2.467], [5.967, 2.788, 9.67], [7.833, 3.028, 4.032], [10.565, 10.634, 2.874], [5.897, 4.954, 2.887], [1.783, 1.472, 2.253], [3.216, 8.134, 2.529], [2.298, 7.265, 8.785], [6.441, 5.768, 9.663], [10.326, 2.012, 3.229], [10.686, 1.048, 8.1], [0.973, 9.256, 7.106], [5.7, 7.215, 1.098], [9.999, 4.97, 3.359], [0.095, 0.338, 11.076], [4.778, 0.658, 8.982], [7.338, 7.354, 7.209], [2.149, 0.389, 7.603], [3.622, 2.079, 11.067], [4.63, 6.554, 7.436], [5.362, 8.031, 9.375], [2.774, 7.584, 5.498], [11.122, 0.527, 5.663]], "O": [[3.496, 2.813, 8.291], [10.124, 2.623, 10.519], [10.027, 3.064, 5.687], [5.597, 9.709, 2.002], [1.293, 2.79, 6.7], [5.262, 3.57, 4.847], [8.092, 4.099, 10.823], [7.158, 0.708, 2.527], [7.135, 5.405, 5.2], [10.044, 7.823, 2.592], [10.224, 4.706, 9.07], [5.458, 4.207, 0.543], [6.062, 0.539, 0.256], [4.436, 0.739, 2.204], [1.797, 6.844, 0.225], [2.833, 9.93, 4.923], [10.783, 7.078, 8.172], [8.633, 0.472, 4.703], [9.096, 5.377, 6.85], [2.96, 4.85, 6.031], [2.49, 10.22, 10.31], [5.928, 2.364, 6.945], [1.428, 3.728, 4.315], [8.008, 6.49, 2.493], [5.723, 7.597, 3.514], [1.01, 6.268, 2.491], [0.485, 5.169, 6.674], [10.327, 5.136, 0.557], [3.503, 5.654, 1.844], [0.937, 8.612, 3.772], [6.013, 1.038, 4.745], [1.348, 2.223, 9.561], [0.933, 3.844, 1.774], [8.993, 7.136, 4.933], [4.028, 6.108, 10.484], [3.613, 1.84, 5.845], [0.261, 9.066, 9.704], [2.231, 4.534, 9.938], [0.789, 9.189, 1.154]], "Si": [[5.236, 2.136, 8.332], [10.404, 5.588, 7.717], [1.461, 4.242, 5.828], [1.868, 3.083, 2.86], [0.953, 10.002, 10.866], [10.736, 1.918, 6.576], [5.457, 6.852, 10.602], [2.5, 8.557, 4.043], [9.577, 3.338, 3.993], [9.305, 6.64, 3.436], [5.856, 0.119, 1.799], [4.588, 4.456, 1.923], [10.199, 0.518, 4.151], [7.452, 1.321, 4.001], [2.602, 9.178, 6.384], [6.522, 4.237, 10.415], [6.227, 6.861, 8.265], [5.166, 2.144, 5.524], [2.633, 1.869, 7.123], [6.435, 6.497, 2.498], [11.09, 9.081, 2.57], [2.366, 6.774, 1.753], [3.548, 6.325, 6.245], [11.054, 1.48, 9.825], [3.957, 7.882, 8.406], [8.071, 6.416, 6.106], [3.328, 1.74, 1.623], [0.792, 8.17, 8.462], [11.093, 5.088, 2.005], [4.932, 8.284, 2.245], [5.138, 1.436, 10.464], [2.685, 2.978, 9.91], [9.682, 4.186, 10.526], [0.589, 10.949, 7.146], [2.501, 6.148, 10.091], [6.61, 4.241, 4.241]]}}, "run_times": ["melt and quench on the learned potential PET-MAD-S 1.6 (with VASP's single points, to correct its pressure), 6 runs (98 to 101 atoms): 6,389 to 8,489 s each on 4 vCPUs (AMD EPYC).", "r²SCAN+rVV10 relaxation in VASP, 6 runs (98 to 101 atoms): 223 to 512 s each on 16 vCPUs (AMD EPYC).", "r²SCAN response to a field in VASP, 4 runs (98 to 101 atoms): 648 to 1,506 s each on 16 vCPUs (AMD EPYC).", "r²SCAN response to a field in VASP (again, by damped steps, as the Born charges had missed their sum rule), 2 runs (101 atoms): 1,867 to 2,035 s each on 16 vCPUs (AMD EPYC).", "r²SCAN+rVV10 force constants in VASP, 4 runs (98 to 101 atoms): 424 to 717 s each on 16 vCPUs (AMD EPYC).", "r²SCAN+rVV10 elastic constants in VASP, 6 runs (98 to 101 atoms): 532 to 1,091 s each on 16 vCPUs (AMD EPYC, Intel Xeon).", "HSE06 levels in VASP, 4 runs (98 to 101 atoms): 119 to 161 s each on 16 vCPUs (AMD EPYC).", "r²SCAN optical spectrum in VASP, 4 runs (98 to 101 atoms): 331 to 745 s each on 16 vCPUs (AMD EPYC, Intel Xeon)."]}